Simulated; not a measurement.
{"formula": "Ba2In2O5", "space_group": "P4/mmm", "property": "lattice thermal conductivity", "of": {"temperature_K": 300}, "method": {"name": "harmonic phonons by finite displacements in r²SCAN", "program": "Our DFT code for the forces and phonopy 4.13 for the interpolation, with our own scripts for the force constants and sums", "known_error": "In our tests of r²SCAN, 11 of 136 crystals with a measured structure had an imaginary mode, and in 7 crystals whose lowest mode was at 20i to 73i cm⁻¹, VASP's lay within 9 cm⁻¹ of it."}, "notes": ["The remaining notes are on the crystal's structure and ground state.", "The gap of an oxide of Zn, Cd, In or tetravalent Sn in r²SCAN is often half the real one."], "caution": "Some of these results are doubtful; see the notes after them.", "values": {"conductivity_W_per_m_K": null}, "structure": {"cell": {"a": 4.212, "c": 8.351}, "sites": [["Ba", "1a", 0, 0, 0], ["Ba", "1b", 0, 0, 0.5], ["In", "2h", 0.5, 0.5, 0.2465], ["O", "1c", 0.5, 0.5, 0], ["O", "4i", 0, 0.5, 0.2838]], "relaxed_in": "r²SCAN", "starting_structure": "a calculated one from the Open Quantum Materials Database"}, "ground_state": {"method": "r²SCAN", "program": "our DFT code", "energy_above_hull_meV_per_atom": 44, "magnetic_order": "none"}, "notes_on_the_results": {"notes": ["No conductivity was calculated, since the Boltzmann equation needs every phonon to be real.", "There are imaginary modes at 6 of the 8 wavevectors that were calculated. The lowest calculated mode is 58i cm⁻¹ at R. It has 83% of its kinetic energy on O and 11% on Ba. O moves furthest. So the crystal would distort at 0 K, unless zero-point motion prevents it. Heat can make such a structure stable, which harmonic phonons can't show.", "The remaining notes are on the crystal's structure and ground state.", "Another structure of this formula, one from the Materials Project in space group Ima2, lies 43 meV per atom below the crystal."]}, "run_times": {"this_property": ["Our DFT code, r²SCAN single point (9 atoms, 512 k-points): 17 s on 4 vCPUs (AMD EPYC).", "Our DFT code, r²SCAN single point, 38 runs: from 14 s (9 atoms, 512 k-points) to 82 s (36 atoms, 128 k-points) on 16 vCPUs (AMD EPYC), summing to 20 min.", "Our DFT code, r²SCAN DFPT permittivity and Born charges with their ground state (9 atoms, 144 k-points, further k-points of its own for the field's response): 25 s on 16 vCPUs (AMD EPYC).", "phonopy, phonon spectrum and thermal properties from given force constants (9 atoms): 2 s on 4 vCPUs (AMD EPYC).", "phonopy, phonon density of states from given force constants (9 atoms): 2 s on 4 vCPUs (AMD EPYC).", "Together these used 5.6 vCPU-hours."]}}